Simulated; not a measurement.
{"formula": "Ti6MoBi2", "space_group": "P-62m", "property": "Bader charges", "method": {"name": "r²SCAN, with Bader's analysis of the density", "program": "our DFT code", "known_error": "In our tests on over 100 crystals, our DFT code's and VASP's mean charges of an element differed by 0.01 e in the median, and by about 0.3 e at most, in perchlorates, where our DFT code's match a calculation with all the electrons."}, "notes": ["Sites are numbered by element in the order of the structure's list, and are given only where an element's atoms differ by 0.05 e or more.", "A Bader charge is not an oxidation state: in a salt it's usually smaller, and in an alloy it also counts how the atoms share the space.", "Our own script averages the atoms' charges, and gives any maximum of the density on a bond between two like atoms of a non-metal or metalloid to those atoms.", "Electrons between the atoms, as in an electride, count as an atom's unless the density has a maximum there.", "The values leave out spin–orbit coupling."], "caution": "The crystal's structure or ground state is in some doubt; see the notes after the results.", "values": {"mean_charges_e": {"Ti": 0.96, "Mo": -2.47, "Bi": -1.63}, "charges_of_unlike_sites_e": {"Ti1": 0.99, "Ti2": 0.92}, "mean_basin_volumes_Å3": {"Ti": 13.5, "Mo": 28.0, "Bi": 31.6}}, "structure": {"cell": {"a": 7.522, "c": 3.513}, "sites": [["Ti", "3f", 0.3805, 0, 0], ["Ti", "3g", 0.7552, 0, 0.5], ["Mo", "1a", 0, 0, 0], ["Bi", "2d", "1/3", "2/3", 0.5]], "relaxed_in": "r²SCAN", "starting_structure": "a calculated one from the Alexandria database"}, "ground_state": {"method": "r²SCAN", "program": "our DFT code", "energy_above_hull_meV_per_atom": 109, "magnetic_order": "antiferromagnetic"}, "notes_on_the_results": {"notes": ["The remaining notes are on the crystal's structure and ground state.", "Only some starts reach its moments, and DFT often gives such a metal moments that the real one lacks, so this one's may not be real."]}, "run_times": {"this_property": ["Our DFT code, r²SCAN single point with Bader charges (18 atoms, 7×7×7 k-mesh, spin-polarised): 2.0 min on 16 vCPUs (Intel Xeon)."]}}